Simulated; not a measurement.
{"formula": "RbNa6BiO6", "space_group": "R-3m", "property": "orbital make-up of the electronic states", "method": {"name": "r²SCAN, with Löwdin's projections of the states", "program": "our DFT code", "known_error": "In our tests on 61 crystals, our DFT code and VASP agreed within 0.05 eV on a centre and 1 point on a share nine times in ten, but another choice of orbitals often changes a share by 10 to 60% of itself, and typically moves a centre by 0.1 eV, or by 0.3 for an early metal's d and 0.7 for a metal's p."}, "notes": ["Our DFT code projects the states on free atoms' orbitals, made orthogonal by Löwdin's method, and our own script averages over energy, so counts and shares are approximate.", "A shell's centre is the mean energy of the middle 80% of its filled states, over all its element's atoms, and its marks are the means around their 10% and 90% points. Its count includes its share of the bonds, so a formally empty shell has one too.", "What a shell has below the lowest energy that is counted, as in the 2s bands of N, O and F, is left out, so its count can be short.", "Energies are from the valence-band top, and states are counted down to −12 eV, or −17 for Rb 4p and Bi 6s. A shell may have gaps between its marks, so its centre is a mean and needn't be a level. Weight in a distant band can pull a mark far out, and the centre too.", "The shares of the highest filled and the lowest empty state are means over any states that are degenerate with them. Those within 0.3 eV can differ, since a flatter band nearby can outweigh that state.", "These states are calculated without spin–orbit coupling, which would split Bi 6p and Rb 4p.", "The remaining notes are on the crystal's structure and ground state.", "The gap in r²SCAN is typically 20 to 30% too narrow, by our tests."], "caution": "Some of these results are doubtful; see the notes after them.", "values": {"filled_shells": {"Rb 4p": {"electrons_per_atom": 5.9, "centre_eV": -10.95, "lower_mark_eV": -11.1, "upper_mark_eV": -10.7}, "Bi 6s": {"electrons_per_atom": 1.1, "centre_eV": -7.89, "lower_mark_eV": -7.9, "upper_mark_eV": -7.8}, "Bi 6p": {"electrons_per_atom": 1.2, "centre_eV": -2.91, "lower_mark_eV": -3.1, "upper_mark_eV": -2.7}, "O 2p": {"electrons_per_atom": 5.2, "centre_eV": -0.96, "lower_mark_eV": -2.8, "upper_mark_eV": -0.2}}, "shares_within_0.3_eV_of_the_valence_band_top_percent": {"O 2p": 98, "the rest": 2}, "shares_within_0.3_eV_of_the_conduction_band_bottom_percent": {"O 2p": 39, "Bi 6s": 13, "the rest": 49}, "shares_of_the_highest_filled_state_percent": {"O 2p": 99, "the rest": 1}, "shares_of_the_lowest_empty_state_percent": {"O 2p": 33, "Bi 6s": 12, "the rest": 55}}, "structure": {"cell": {"a": 9.463, "c": 7.956}, "sites": [["Rb", "3a", 0, 0, 0], ["Na", "18g", 0.3387, 0, 0.5], ["Bi", "3b", 0, 0, 0.5], ["O", "18h", 0.1081, 0.8919, 0.6572]], "relaxed_in": "r²SCAN", "starting_structure": "a calculated one, made by putting other elements into a structure from the Materials Project or the Crystallography Open Database and relaxing it with the learned potential PET-OMat"}, "ground_state": {"method": "r²SCAN", "program": "our DFT code", "energy_above_hull_meV_per_atom": 36, "magnetic_order": "none"}, "notes_on_the_results": {"notes": ["The highest energy at which Rb 4p holds most of the states is −10.68 eV, and the next band begins 2.65 eV above that.", "The rest of the states lies in shells that aren't named, such as most elements' outer s, or in no orbital, as between the atoms. At the conduction-band bottom it is so large that the named shells are a poor description. Most metals' empty p shells aren't projected on, so their neighbours' counts and shares take in part of that weight."]}, "run_times": {"this_property": ["Our DFT code, r²SCAN single point with density of states (14 atoms, 5×5×5 k-mesh, 10×10×10 k-mesh for the density of states): 18 s on 16 vCPUs (Intel Xeon)."]}}